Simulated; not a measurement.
{"formula": "C8H8BiCl3N4", "space_group": "P-1", "property": "Bader charges", "method": {"name": "r²SCAN+rVV10, with Bader's analysis of the density", "program": "our DFT code", "known_error": "In our tests on over 100 crystals, our DFT code's and VASP's mean charges of an element differed by 0.01 e in the median, and by about 0.3 e at most, in perchlorates, where our DFT code's match a calculation with all the electrons."}, "notes": ["Sites are numbered by element in the order of the structure's list, and are given only where an element's atoms differ by 0.05 e or more.", "A Bader charge is not an oxidation state: in a salt it's usually smaller, and in an alloy it also counts how the atoms share the space.", "Our own script averages the atoms' charges, and gives any maximum of the density on a bond between two like atoms of a non-metal or metalloid to those atoms.", "The values leave out spin–orbit coupling."], "caution": "The crystal's structure or ground state is in some doubt; see the notes after the results.", "structure": {"cell": {"a": 7.705, "b": 9.667, "c": 9.765, "alpha": 107.05, "beta": 111.55, "gamma": 98.9}, "sites": [["Bi", "2i", 0.1938, 0.1811, 0.2328], ["C", "2i", 0.0732, 0.894, 0.541], ["C", "2i", 0.1375, 0.9649, 0.4563], ["C", "2i", 0.2895, 0.4898, 0.1456], ["C", "2i", 0.3234, 0.4332, 0.747], ["C", "2i", 0.3906, 0.6109, 0.1293], ["C", "2i", 0.4018, 0.093, 0.9529], ["C", "2i", 0.4223, 0.5558, 0.7305], ["C", "2i", 0.4955, 0.0202, 0.8695], ["N", "2i", 0.0641, 0.0706, 0.4152], ["N", "2i", 0.3839, 0.4058, 0.2143], ["N", "2i", 0.4073, 0.0728, 0.0836], ["N", "2i", 0.416, 0.3503, 0.8178], ["H", "2i", 0.1315, 0.8069, 0.5727], ["H", "2i", 0.1327, 0.4595, 0.1044], ["H", "2i", 0.166, 0.4039, 0.7024], ["H", "2i", 0.2498, 0.9359, 0.4221], ["H", "2i", 0.3116, 0.6776, 0.0721], ["H", "2i", 0.3236, 0.1685, 0.9136], ["H", "2i", 0.3454, 0.622, 0.6718], ["H", "2i", 0.4922, 0.0371, 0.7637], ["Cl", "2i", 0.0413, 0.8444, 0.0797], ["Cl", "2i", 0.0352, 0.3824, 0.3334], ["Cl", "2i", 0.4833, 0.767, 0.5205]], "relaxed_in": "r²SCAN+rVV10", "starting_structure": "a measured one from the Crystallography Open Database"}, "values": {"mean_charges_e": {"Bi": 1.78, "C": 0.56, "N": -1.31, "H": 0.12, "Cl": -0.66}, "charges_of_unlike_sites_e": {"C1": 0.55, "C2": 0.56, "C3": 0.55, "C4": 0.59, "C5": 0.58, "C6": 0.54, "C7": 0.54, "C8": 0.56, "N1": -1.31, "N2": -1.34, "N3": -1.32, "N4": -1.27, "H1": 0.13, "H2": 0.11, "H3": 0.1, "H4": 0.12, "H5": 0.1, "H6": 0.16, "H7": 0.13, "H8": 0.11}, "mean_basin_volumes_Å3": {"Bi": 20.1, "C": 9.8, "N": 14.4, "H": 6.0, "Cl": 33.1}}, "ground_state": {"method": "r²SCAN+rVV10", "program": "our DFT code", "energy_above_hull_meV_per_atom": 244, "magnetic_order": "none"}, "notes_on_the_results": {"notes": ["The remaining notes are on the crystal's structure and ground state.", "Spin–orbit coupling narrows the gap in r²SCAN+rVV10 little, if at all. In our tests on such compounds of Pb, Bi or Po, that gap was typically 20 to 30% narrower than HSE06's, which may itself be too wide."]}, "run_times": {"this_property": ["Our DFT code, r²SCAN+rVV10 single point with Bader charges (48 atoms, 80 k-points): 39 s on 16 vCPUs (AMD EPYC)."]}}